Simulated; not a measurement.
{"formula": "ThPS", "space_group": "P4/nmm", "property": "surface energy and work function", "of": {"face": "(1 0 0)", "termination": "ThPS, with ThPS at 1.99 Å beneath it as cut"}, "method": {"name": "r²SCAN on a slab", "program": "dft", "known_error": "In our r²SCAN tests, work functions were 0.2 eV too low on average and up to 0.7 (37 faces of 16 crystals), and five elements' mean surface energies within 21% of measurement; compounds' are untested."}, "notes": ["The surface stress is rough: in our test on one face of a metal, it went from 0.8 to 1.9 N/m with the mesh and the thickness.", "The cut breaks 12.2 Th–S (2.93 Å), 6.1 P–P (2.81 Å) and 6.1 Th–P (2.95 Å) bonds per nm², for the two new faces together.", "The slab is bare and stoichiometric. A learned potential (PET-OMat) chose its cut and starting positions, from which r²SCAN relaxed it, with its middle held. A reconstruction may have been missed, and no other thickness was tried.", "The values leave out spin–orbit coupling.", "The remaining notes are on the crystal's structure and ground state.", "A real form can lie above another if it is made at high pressure or temperature. DFT can also misrank two forms, as r²SCAN puts rutile above anatase, and hcp Co above bcc."], "caution": "The crystal's structure or ground state is in some doubt; see the notes after the results.", "values": {"surface_energy_J_per_m2": 1.06, "work_function_eV": 4.2, "tensile_surface_stress_averaged_over_directions_N_per_m": 0.5, "outer_atoms_move_out_from_slab_middle_A": {"Th": -0.19, "P": 0.23, "S": -0.04}}, "structure": {"origin_choice": 2, "cell": {"a": 3.972, "c": 8.223}, "sites": [["Th", "2c", 0.25, 0.25, 0.266], ["P", "2a", 0.75, 0.25, 0], ["S", "2c", 0.25, 0.25, 0.6316]], "relaxed_in": "r²SCAN", "starting_structure": "a calculated one from the Materials Project", "slab": {"atoms": 24, "thickness_A": 15.9, "surface_cell": {"a": 3.97, "b": 8.22, "gamma": 90.0}}}, "ground_state": {"method": "r²SCAN", "program": "dft", "energy_above_hull_meV_per_atom": 30, "magnetic_order": "none"}, "notes_on_the_results": {"notes": ["Another cut of this face gives 1.02 J/m².", "The remaining notes are on the crystal's structure and ground state.", "Another structure of this formula, one built by analogy with a form of PaPS, in space group I4/mmm, lies 9 meV per atom below the crystal."]}, "run_times": {"this_property": ["The learned potential PET-OMat, first guess at the structure, which DFT may not use (6 atoms): 8 s on 4 vCPUs (AMD EPYC).", "The learned potential PET-OMat, screening and relaxations of candidate slabs, 3 runs (at most 112 atoms): from 49 s (1 face) to 2.0 min (12 faces) on 16 vCPUs (AMD EPYC), summing to 3.8 min.", "r²SCAN relaxation in a fixed cell, 4 runs (cell with vacuum): from 10 s (12 atoms, 100 k-points, 4 steps) to 6.6 min (48 atoms, 20 k-points, 16 steps) on 16 vCPUs (Intel Xeon), summing to 8.5 min.", "r²SCAN single point, 4 runs: from 17 s (6 atoms, 1,568 k-points) to 66 s (6 atoms, 1,596 k-points) on 4 vCPUs (Intel Xeon), summing to 2.5 min.", "r²SCAN single point, 4 runs: from 25 s (12 atoms, 714 k-points) to 4.7 min (48 atoms, 42 k-points, cell with vacuum) on 16 vCPUs (Intel Xeon), summing to 6.4 min.", "Together these used 5.2 vCPU-hours.", "These runs were for 4 cuts of its faces together."]}}